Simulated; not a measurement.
{"formula": "NaHg2IO6", "space_group": "R-3", "property": "band gap", "method": {"name": "HSE06, without phonons or spin–orbit coupling, but for the values that name the coupling", "program": "dft", "known_error": "In our tests on 150 semiconductors to which it gave 1 to 4 eV, HSE06 missed the measured gap by 0.3 eV on average, and was up to about 1 eV too narrow in ionic ones."}, "notes": ["The change that spin–orbit coupling makes to the gap is from HSE06 made self-consistent with it.", "In our tests on 16 gaps under 4 eV, HSE06 with the coupling was 0.2 eV narrower than measured on average, and it can be 1 eV narrower in an ionic crystal."], "structure": {"cell": {"a": 5.659, "c": 14.117}, "sites": [["Na", "3a", 0, 0, 0], ["Hg", "6c", 0, 0, 0.2504], ["I", "3b", 0, 0, 0.5], ["O", "18f", 0.033, 0.2871, 0.5778]], "relaxed_in": "r²SCAN", "starting_structure": "a calculated one from the Alexandria database"}, "values": {"band_gap_eV": 2.1, "gap_type": "direct", "valence_top_at": "Γ", "conduction_bottom_at": "Γ", "least_direct_gap_eV": 2.1, "band_gap_with_spin_orbit_eV": 2.02, "least_direct_gap_with_spin_orbit_eV": 2.02}, "ground_state": {"method": "r²SCAN", "program": "dft", "energy_above_hull_meV_per_atom": 0, "band_gap_eV": 1.07, "band_gap_with_spin_orbit_eV": 0.98, "magnetic_order": "none"}, "run_times": {"this_property": ["HSE06 single point with band energies (10 atoms, 5×5×5 k-mesh, bands at 3 k-points): 23 s on 16 vCPUs (Intel Xeon).", "HSE06 single point (10 atoms, 3×3×3 k-mesh): 7 s on 16 vCPUs (Intel Xeon).", "HSE06+SOC single point (10 atoms, 3×3×3 k-mesh): 47 s on 16 vCPUs (Intel Xeon).", "Together these used 21 vCPU-minutes."]}}